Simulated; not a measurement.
{"formula": "RbLiPbS2", "space_group": "C2/m", "property": "spin–orbit splittings at the band edges", "method": {"name": "r²SCAN with spin–orbit coupling", "program": "dft", "known_error": "In our tests on 11 semiconductors with no atom heavier than tellurium, r²SCAN's split-off energies were typically 5% under the measured ones (in Carrier and Wei, arXiv:cond-mat/0403409), while its gaps are usually too narrow, and its spin splittings have had only one test against measurement (Sakano et al., arXiv:1205.3005)."}, "notes": ["The bands, and so the gap, were made self-consistent with spin–orbit coupling, with no atom moved.", "The crystal has an inversion, which with time reversal keeps every level twofold, so no band's spins are split.", "Coordinates of k are in the reciprocal axes of the conventional cell.", "The remaining notes are on the crystal's structure and ground state.", "The gap in r²SCAN+rVV10 is typically 20 to 30% too narrow, by our tests.", "With spin–orbit coupling a gap in r²SCAN+rVV10 is usually too narrow, so it needn't be nearer the real one than the gap without."], "values": {"r²SCAN_gap_without_the_coupling_eV": 2.17, "r²SCAN_gap_with_the_coupling_eV": 2.01, "valence_top_at": "near k = (0.98, 0.15, 0)", "conduction_bottom_at": "zone-boundary point k = (1, 0, 0)", "valence_spin_splitting_meV": 0, "valence_spin_splitting_coefficient_α_eV_Å": 0, "conduction_spin_splitting_meV": 0, "conduction_spin_splitting_coefficient_α_eV_Å": 0}, "structure": {"cell": {"a": 14.896, "b": 4.204, "c": 9.006, "beta": 86.95}, "sites": [["Rb", "4i", 0.1754, 0, 0.1913], ["Li", "4i", 0.195, 0, 0.5703], ["Pb", "4i", 0.4504, 0, 0.266], ["S", "4i", 0.1486, 0, 0.8346], ["S", "4i", 0.3602, 0, 0.5239]], "relaxed_in": "r²SCAN+rVV10", "starting_structure": "a calculated one from the Alexandria database"}, "ground_state": {"method": "r²SCAN+rVV10", "program": "dft", "energy_above_hull_meV_per_atom": 21, "magnetic_order": "none"}, "notes_on_the_results": {"notes": ["Without the coupling, neither edge is a threefold level that lies clear of the other bands, so no split-off energy is given."]}, "run_times": {"this_property": ["r²SCAN single point, 2 runs (10 atoms): 9 s (40 k-points) and 28 s (144 k-points) on 4 vCPUs (Intel Xeon).", "r²SCAN single point with band energies (10 atoms, 40 k-points, bands at 86 k-points): 6 s on 16 vCPUs (AMD EPYC).", "r²SCAN single point with band energies (10 atoms, 40 k-points, bands at 53 k-points): 16 s on 4 vCPUs (Intel Xeon).", "r²SCAN+SOC single point with band energies (10 atoms, 40 k-points, with a search for the band edges over many further k-points): 11 s on 16 vCPUs (AMD EPYC).", "Together these used 8.1 vCPU-minutes."]}}